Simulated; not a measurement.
{"formula": "Np(OH)2Cl", "space_group": "P2_1/m", "property": "magnetic ground state among collinear orders", "method": {"name": "r²SCAN", "program": "dft", "known_error": "On compounds of Ce, Yb and the actinides in our tests, it told rightly whether a magnet has a net moment or is an antiferromagnet in 29 of 41, and gave moments to 30 of 43 that have no magnetic order."}, "notes": ["The moments are spins alone, and a site's is that within a sphere whose radius is about 0.4 of its atom's shortest bond.", "The values with spin–orbit coupling rest on a further run, with no atom moved and the spins started along c. All the others leave it out. A small change in an actinide's spin doesn't show that the coupling matters little.", "A partly filled 5f shell has several states in r²SCAN, and a calculation can end in one that is up to 0.1 eV per atom above the lowest, with another gap and another ranking of the magnetic orders.", "The moments on neptunium are the spins alone, without the orbital moment, which opposes the spin and is usually as large or larger. The real moments on neptunium, and their order, may be quite different, or they may vanish.", "r²SCAN puts the filled 5f levels of neptunium too high and the empty ones too low, so the real gap may be much wider than r²SCAN's, as it was by 1.5 to 2 eV in our tests of three dioxides.", "With spin–orbit coupling a gap in r²SCAN is usually too narrow, so it needn't be nearer the real one than the gap without."], "caution": "Some of these results are doubtful; see the notes after them.", "structure": {"cell": {"a": 6.277, "b": 3.929, "c": 6.862, "beta": 114.34}, "sites": [["Np", "2e", 0.1844, 0.25, 0.366], ["O", "2e", 0.0822, 0.25, 0.6687], ["O", "2e", 0.6024, 0.25, 0.4231], ["H", "2e", 0.207, 0.25, 0.8108], ["H", "2e", 0.6057, 0.25, 0.2835], ["Cl", "2e", 0.7458, 0.25, 0.9396]], "relaxed_in": "r²SCAN", "starting_structure": "a calculated one from the Open Quantum Materials Database"}, "values": {"magnetic_order": "antiferromagnetic", "kind_of_order_is_decided_in_this_method": true, "net_moment_μB_per_formula_unit": 0.0, "site_moments_μB": {"Np": [3.48, -3.48]}, "with_spin_orbit": {"sizes_of_spin_moments_μB": {"Np": 3.35}}, "without_it_on_the_same_k_points": {"sizes_of_spin_moments_μB": {"Np": 3.48}}, "list_of_orders": [{"order": "the ground state's order (spins opposed in all of the Np–Np pairs at 3.93 Å, half at 4.12 Å, all at 6.28 Å and 3/4 at 6.86 Å)", "energy_meV_per_magnetic_atom": -5.5}, {"order": "spins opposed in all of the Np–Np pairs at 3.93 Å, half at 4.12 Å, none at 6.28 Å and 3/4 at 6.86 Å", "energy_meV_per_magnetic_atom": -5.5}, {"order": "spins opposed in all of the Np–Np pairs at 3.93 Å, half at 4.12 Å, all at 6.28 Å and 1/4 at 6.86 Å", "energy_meV_per_magnetic_atom": -5.2}, {"order": "spins opposed in all of the Np–Np pairs at 3.93 Å, half at 4.12 Å, none at 6.28 Å and 1/4 at 6.86 Å", "energy_meV_per_magnetic_atom": -5.2}, {"order": "parallel spins", "energy_meV_per_magnetic_atom": 0}]}, "ground_state": {"method": "r²SCAN", "program": "dft", "energy_above_hull_meV_per_atom": 0}, "notes_on_the_results": {"notes": ["By their coarse meshes of k-points, the list's energies can be several meV off.", "Spins are opposed in all of the Np–Np pairs at 3.93 Å and in half at 4.01 Å. The spins form alternating (1 1 −1) layers, 3.2 Å apart.", "This is the lowest state found from 12 collinear starts. The list's distances and energies, per Np, are from rougher runs with fewer k-points, on the structure relaxed from parallel spins. With the full k-points, and relaxed only where that promised a gain, this state lies 5.2 meV per Np below parallel spins. Relaxing this order promised next to no gain, so its structure is the one to which the parallel start relaxed. The list leaves out further states, from −0.7 up."]}}